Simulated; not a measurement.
{"formula": "C10H18O4Pb", "space_group": "P-1", "property": "Bader charges", "method": {"name": "r²SCAN+rVV10, with Bader's analysis of the density", "program": "our DFT code", "known_error": "In our tests on over 100 crystals, our DFT code's and VASP's mean charges of an element differed by 0.01 e in the median, and by about 0.3 e at most, in perchlorates, where our DFT code's match a calculation with all the electrons."}, "notes": ["Sites are numbered by element in the order of the structure's list, and are given only where an element's atoms differ by 0.05 e or more.", "A Bader charge is not an oxidation state: in a salt it's usually smaller, and in an alloy it also counts how the atoms share the space.", "Our own script averages the atoms' charges, and gives any maximum of the density on a bond between two like atoms of a non-metal or metalloid to those atoms.", "The values leave out spin–orbit coupling.", "The remaining notes are on the crystal's structure and ground state.", "The gap in r²SCAN+rVV10 is typically 20 to 30% too narrow, by our tests.", "With spin–orbit coupling a gap in r²SCAN+rVV10 is usually too narrow, so it needn't be nearer the real one than the gap without."], "structure": {"cell": {"a": 4.59, "b": 7.12, "c": 17.781, "alpha": 91.51, "beta": 95.51, "gamma": 90.38}, "sites": [["Pb", "2i", 0.2229, 0.2568, 0.0411], ["H", "2i", 0.0365, 0.7001, 0.4895], ["H", "2i", 0.0747, 0.1305, 0.3128], ["H", "2i", 0.1436, 0.13, 0.458], ["H", "2i", 0.1422, 0.8556, 0.2275], ["H", "2i", 0.2017, 0.3621, 0.3155], ["H", "2i", 0.2127, 0.5406, 0.6092], ["H", "2i", 0.1772, 0.863, 0.3721], ["H", "2i", 0.2631, 0.3662, 0.4616], ["H", "2i", 0.2683, 0.5365, 0.7553], ["H", "2i", 0.2633, 0.6212, 0.2295], ["H", "2i", 0.2662, 0.2658, 0.6966], ["H", "2i", 0.3354, 0.7743, 0.6114], ["H", "2i", 0.3214, 0.6346, 0.3769], ["H", "2i", 0.3278, 0.3011, 0.8445], ["H", "2i", 0.4102, 0.7617, 0.7552], ["H", "2i", 0.3996, 0.0363, 0.6993], ["H", "2i", 0.4185, 0.0584, 0.8413], ["H", "2i", 0.4818, 0.1757, 0.5761], ["C", "2i", 0.0024, 0.2766, 0.3155], ["C", "2i", 0.0687, 0.2755, 0.4587], ["C", "2i", 0.0786, 0.7268, 0.8281], ["C", "2i", 0.1381, 0.6866, 0.6114], ["C", "2i", 0.2034, 0.6842, 0.7544], ["C", "2i", 0.2829, 0.7668, 0.0883], ["C", "2i", 0.3378, 0.7678, 0.2295], ["C", "2i", 0.3797, 0.7829, 0.3727], ["C", "2i", 0.4679, 0.1838, 0.6982], ["C", "2i", 0.4925, 0.7989, 0.1582], ["O", "2i", 0.1741, 0.6056, 0.0742], ["O", "2i", 0.1779, 0.2098, 0.1728], ["O", "2i", 0.215, 0.9027, 0.0452], ["O", "2i", 0.2282, 0.6958, 0.8904]], "relaxed_in": "r²SCAN+rVV10", "starting_structure": "a measured one from the Crystallography Open Database"}, "values": {"mean_charges_e": {"Pb": 1.51, "H": 0.01, "C": 0.34, "O": -1.27}, "charges_of_unlike_sites_e": {"H1": 0.01, "H2": 0.0, "H3": 0.0, "H4": 0.01, "H5": -0.01, "H6": -0.01, "H7": 0.0, "H8": 0.0, "H9": 0.03, "H10": 0.01, "H11": -0.01, "H12": -0.01, "H13": 0.0, "H14": 0.04, "H15": 0.09, "H16": 0.0, "H17": 0.03, "H18": 0.01, "C1": 0.04, "C2": -0.01, "C3": 1.66, "C4": 0.04, "C5": -0.02, "C6": 1.67, "C7": 0.03, "C8": -0.02, "C9": 0.04, "C10": 0.0}, "mean_basin_volumes_Å3": {"Pb": 22.9, "H": 6.7, "C": 8.0, "O": 15.8}}, "ground_state": {"method": "r²SCAN+rVV10", "program": "our DFT code", "energy_above_hull_meV_per_atom": 60, "magnetic_order": "none"}, "notes_on_the_results": {"notes": ["The remaining notes are on the crystal's structure and ground state.", "Its volume ends 5% smaller than in the measured structure from which it began. The calculation leaves out thermal and zero-point expansion."]}, "run_times": {"this_property": ["Our DFT code, r²SCAN+rVV10 single point with Bader charges (66 atoms, 80 k-points): 41 s on 16 vCPUs (AMD EPYC)."]}}